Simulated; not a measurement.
{"reaction": "[Ag(C₃H₂O₄)(H₂O)]⁻ + C₃H₂O₄²⁻ ⇌ [Ag(C₃H₂O₄)₂]³⁻ + H₂O", "what": "Binding of C₃H₂O₄²⁻, to give Ag(I) with 2 × malonate, at a net charge of −3", "ligand": {"name": "malonate", "as_a_neutral_molecule": "C₃H₄O₄", "SMILES_without_its_movable_protons,_and_with_its_donors_numbered": "[O-:1]C(=[O:2])CC([O-:3])=[O:4]"}, "about": "An equilibrium in water at 25 °C and infinite dilution, of the sort that decides what wet etches, cleans and polishes dissolve and keep in solution. A complex here has one central atom, and is given in its lowest form found, with whatever number of bound waters that has. Ions and ligands are crossed to fill series, so many of these species would really precipitate, polymerise or react further, or form too slowly to be seen, and none of that is considered.", "series": ["Binding of C₃H₂O₄²⁻, to give M(I) with 2 × malonate, at a net charge of −3", "Binding of L, with a charge of −2, to give Ag(I) with 2 × L, at a net charge of −3", "Binding of C₃H₂O₄²⁻, to give Ag(I) with n × malonate, at a net charge of +1 − 2n"], "method": {"solvent": "There are two models of the water, both inside a continuum. The fuller one gives each solute 12 explicit outer waters, beyond any that are bound to its centre. The other has no outer waters. The continuum has no hydrogen bonds, and hydrates small or highly charged ions too weakly, so without outer waters a reaction that neutralises charge is often too favourable by many powers of ten.", "structures": "The learned potential OrbMol-v2, with a cheap continuum and corrections from DFT, searched the number of bound waters, the donors, the protons' places, the shape and the conformation. The lowest forms were then relaxed in B3LYP-D4 by PySCF, in C-PCM water with SMD's radii, with def2-SVP on H to F, def2-TZVP on heavier atoms (less the main groups' f functions), and diffuse functions on N, chalcogens and halogens. They were ranked by their free energy in ωB97M-V, the main method, less 8 kJ/mol for each bound water, which is our estimate of its gain from outer waters. The lowest was given outer waters, as were any close second and any likely form with one or two more bound waters, which may last only among outer ones. The lowest of those was then taken, by that method and the potential's vibrations, or by DFT's own where those were in doubt. It's used in every method. The model with no outer waters uses the form from which that cluster was begun, which needn't be its own lowest. Except under its clusters, a species is described below as it is with no outer waters.", "outer_waters": "The learned potential searched about 250 arrangements of the outer waters on that form, and B3LYP-D4 relaxed the whole of the likeliest cluster in which the solute keeps its protons and ligands. Its vibrations are from one-sided differences of DFT's forces, less the potential's estimate of their anharmonic error. A solute X has the chemical potential of X(H₂O)₁₂, less that of (H₂O)₁₂ at a twelfth of the liquid's concentration. One minimum so stands for the liquid's many arrangements. Bound waters may come off as it relaxes, which leaves more than 12 outer ones, and those further ones are subtracted at water's own chemical potential. The solute's conformation isn't searched again among the waters, so it may keep an inner hydrogen bond that they would really open. A free ligand, or an ion with only water's ligands, usually has the mean of two or three independent searches. Any CCSD(T) value with outer waters is ωB97M-V's, plus what CCSD(T) changes in the reaction without them, in which each proton is for this counted as H₃O⁺ less H₂O. There is none if a species has another form among the waters.", "free_energies": "All methods share the terms for nuclear motion: a rigid rotor with B3LYP-D4's unscaled harmonic vibrations, from differences of its forces, with Grimme's free-rotor entropy for modes under about 100 cm⁻¹. Small imaginary wavenumbers, which waters' nearly free turns often give, count as real. The terms include the spin's multiplicity and the symmetry number, which for a complex and its clusters is that of its donors on the nearest ideal polyhedron, halved if it's chiral and its ligand isn't. A linear complex has the whole molecule's, if that is larger. Other forms, conformers and orbital degeneracy aren't counted. Solutes are at 1 mol/L, and water is the pure liquid.", "energies": "Final energies are single points by PySCF, in the def2-TZVPD basis with density fitting, in SMD's continuum of water at 25 °C, with SMD18's radii for Br and I and at least 2 Å for each metal. Elements past Kr have def2's scalar-relativistic core potentials, and there is no other relativity, no spin–orbit coupling and no counterpoise correction. The second continuum is C-PCM, with 1.2 times the van der Waals radii (1.32 Å for H, and at least 2.4 Å for metals) and no surface tensions. The values in a vacuum are on the same structures. There most ions with two or more negative charges don't bind their last electrons, which only the basis holds in.", "water": "With outer waters, a water molecule's chemical potential is the step from (H₂O)₁₂ to (H₂O)₁₃, by the means of about 16 searches of each. Without them, it's that of one molecule in the continuum, at 55.34 mol/L.", "properties": "Charges, spins and Wiberg's bond orders are of ωB97M-V's orbitals in SMD, in intrinsic atomic orbitals that are built on the free atoms' Hartree–Fock orbitals. The frontier levels are that calculation's too, where the lowest empty one is often a diffuse state, and the dipole is about the centre of mass.", "tests": "Of 464 species that were searched again with twice the starts, 13 came out over 14 kJ/mol lower with outer waters, which is 2.5 powers of ten in a constant, and 13 as much higher. The largest fall was 25 kJ/mol. Of 925 searches of outer waters on ions that had several, 1 ended over 25 kJ/mol above their middle one, or the lower of two. Such a stray is left out, but wouldn't be noticed in a complex with a ligand, which nearly always has only one. In 189 reactions with no outer waters, ωB97M-V/def2-QZVPPD was 2.9 kJ/mol from the main method on average (4.2% of their free energies' mean size). In 189 reactions with no outer waters, ωB97M-V by Psi4 was 0.9 kJ/mol from the main method on average (1.3% of their free energies' mean size).", "runs": "The runs below include those on rival forms, whose warnings needn't apply to the forms that are used."}, "results": [{"model": "with 12 outer waters", "equation": "[Ag(C₃H₂O₄)(H₂O)]⁻ + C₃H₂O₄²⁻ ⇌ [Ag(C₃H₂O₄)₂]³⁻ + H₂O", "known_error": "Against 553 binding constants that were measured, or follow from measured constants, ωB97M-V's values with 12 outer waters were 2.5 powers of ten off on average (50% of their mean size), with a mean error of +1.8. The other methods' average misses were: PBE0-D3(BJ) 3.3, r²SCAN-D4 2.9, CCSD(T) 2.5 (on 131). Between like-charged cases that differ only in the ion or the ligand, the 2741 changes were off by 67% of their measured mean size, and 92% of the 1754 of a power of ten or more had the right sign. Within one oxidation state, the 2708 changes were off by 67% of their measured mean size, and 92% of the 1736 of a power of ten or more had the right sign. The check of ωB97M-V, whose marks were 2 powers of ten, 50% and 85%, was missed. For the 172 with a ligand that we class, like this one, as binding by two donors, the mean error was +2.3, with a standard deviation of 1.8. For the 3 with this case's charges, the mean error was +1.6. For the 23 with this ion, the mean error was +0.3, with a standard deviation of 2.7. For the 6 with this ligand, the mean error was +1.2, with a standard deviation of 2.1.", "scatter": "Independent searches of one solute's outer waters scatter by about 6 kJ/mol, which here is a standard deviation of about 1.5 in the value.", "log₁₀ K of binding": {"ωB97M-V": -5.3, "PBE0-D3(BJ)": -5.3, "r²SCAN-D4": -6.3}, "agreement": "The 3 methods agree in sign, and span 1.0, or 19% of ωB97M-V's value. They share the structures and the model of the water, whose errors aren't in that spread."}, {"model": "with no outer waters", "equation": "[Ag(C₃H₂O₄)(H₂O)₂]⁻ + C₃H₂O₄²⁻ ⇌ [Ag(C₃H₂O₄)₂]³⁻ + 2 H₂O", "known_error": "Against 553 binding constants that were measured, or follow from measured constants, ωB97M-V's values with no outer waters were 9.3 powers of ten off on average (185% of their mean size), with a mean error of +9.3. The other methods' average misses were: PBE0-D3(BJ) 10.0, r²SCAN-D4 10.1, LC-ωPBE-D3(BJ) 10.4, CCSD(T) 9.1 (on 188). Between like-charged cases that differ only in the ion or the ligand, the 2741 changes were off by 121% of their measured mean size, and 93% of the 1754 of a power of ten or more had the right sign. Within one oxidation state, the 2708 changes were off by 120% of their measured mean size, and 93% of the 1736 of a power of ten or more had the right sign. The check of ωB97M-V, whose marks were 2 powers of ten, 50% and 85%, was missed. For the 172 with a ligand that we class, like this one, as binding by two donors, the mean error was +9.8, with a standard deviation of 4.6. For the 3 with this case's charges, the mean error was +9.1. For the 23 with this ion, the mean error was +4.9, with a standard deviation of 3.1. For the 6 with this ligand, the mean error was +11.8, with a standard deviation of 3.9.", "log₁₀ K of binding": {"ωB97M-V": 2.9, "PBE0-D3(BJ)": 3.8, "r²SCAN-D4": 4.3, "LC-ωPBE-D3(BJ)": 3.6}, "agreement": "The 4 methods agree in sign, and span 1.4, or 48% of ωB97M-V's value. They share the structures and the model of the water, whose errors aren't in that spread.", "in_another_continuum": {"ωB97M-V in C-PCM": 4.0}}], "free_energy's_parts_kJ_per_mol": {"ωB97M-V energy in a vacuum": 219.5, "ωB97M-V SMD solvation": -232.5, "B3LYP-D4 nuclear motion, with spin and symmetry": -3.4, "total with no outer waters": -16.4, "ωB97M-V change to the model with outer waters": 46.6, "total with 12 outer waters": 30.2}, "species": [{"species": "[Ag(C₃H₂O₄)(H₂O)₂]⁻", "spin": "singlet", "coordination_number": 4, "shape": "irregular, and nearest to seesaw", "opposite_each_other": ["H₂O and carboxyl O of C₃H₂O₄"], "bonds_to_the_centre": [{"donor": "carboxyl O of C₃H₂O₄", "B3LYP-D4_lengths_Å": [2.213, 2.615], "ωB97M-V_bond_orders": [0.18, 0.05]}, {"donor": "H₂O", "B3LYP-D4_lengths_Å": [2.267, 2.777], "ωB97M-V_bond_orders": [0.15, 0.04]}], "ωB97M-V_charges_e": {"Ag": 0.75, "C₃H₂O₄": -1.79, "H₂O, on average": 0.02}, "most_positive_proton": {"on": "O", "ωB97M-V_charge_e": 0.432, "B3LYP-D4_bond_length_Å": 0.971}, "ωB97M-V_levels_eV": {"highest filled": -9.254, "lowest empty": 0.484}, "ωB97M-V_dipole_D": 17.24, "ωB97M-V_SMD_solvation_energy_kJ_per_mol": -359.9, "B3LYP-D4_zero_point_energy_kJ_per_mol": 263.9, "symmetry_number": 0.5, "searched": {"relaxations by the learned potential": 440, "constitutions ranked by DFT": 32, "forms that DFT began to relax": 15}, "other_forms": [{"form": "[Ag(C₃H₂O₄)(H₂O)₂]⁻", "spin": "singlet", "shape": "T-shaped", "donors": {"carboxyl O of C₃H₂O₄": 1, "H₂O": 2}, "free_energy_above_it_with_no_outer_waters_kJ_per_mol": {"ωB97M-V": 1.5, "PBE0-D3(BJ)": 0.0, "r²SCAN-D4": 0.3, "LC-ωPBE-D3(BJ)": 1.6}}, {"form": "[Ag(C₃H₂O₄)(H₂O)]⁻", "spin": "singlet", "shape": "trigonal planar", "donors": {"carboxyl O of C₃H₂O₄": 2, "H₂O": 1}, "free_energy_above_it_with_no_outer_waters_kJ_per_mol": {"ωB97M-V": -4.0, "PBE0-D3(BJ)": -4.7, "r²SCAN-D4": 0.3, "LC-ωPBE-D3(BJ)": -7.7}}], "forms_compared_with_outer_waters": {"about": "Each is from its own search, and as DFT left it. Their free energies are by ωB97M-V and the learned potential's vibrations, and are unsure by about 10 kJ/mol. ", "forms": [{"form": "[Ag(C₃H₂O₄)(H₂O)]⁻", "spin": "singlet", "shape": "T-shaped", "donors": {"carboxyl O of C₃H₂O₄": 2, "H₂O": 1}, "free_energy_kJ_per_mol": 0}, {"form": "[Ag(C₃H₂O₄)(H₂O)₂]⁻", "spin": "singlet", "shape": "T-shaped", "donors": {"carboxyl O of C₃H₂O₄": 1, "H₂O": 2}, "free_energy_kJ_per_mol": 4}]}, "its_clusters_with_outer_waters": [{"its_form_in_this_cluster": {"form": "[Ag(C₃H₂O₄)(H₂O)]⁻", "spin": "singlet", "shape": "T-shaped", "donors": {"carboxyl O of C₃H₂O₄": 2, "H₂O": 1}}, "hydrogen_bonds_given_to_the_outer_waters": 2, "hydrogen_bonds_taken_from_them": 8, "ωB97M-V_charge_on_them_e": -0.36, "B3LYP-D4_bonds_to_the_centre_Å": {"carboxyl O of C₃H₂O₄": [2.184, 2.738], "H₂O": [2.193]}, "ωB97M-V_chemical_potential_less_that_with_no_outer_waters_kJ_per_mol": -23.5}]}, {"species": "C₃H₂O₄²⁻", "spin": "singlet", "ωB97M-V_most_negative_donor's_charge_e": -0.79, "ωB97M-V_levels_eV": {"highest filled": -9.178, "lowest empty": 1.145}, "ωB97M-V_dipole_D": 4.65, "ωB97M-V_SMD_solvation_energy_kJ_per_mol": -908.0, "B3LYP-D4_zero_point_energy_kJ_per_mol": 134.9, "symmetry_number": 1, "searched": {"relaxations by the learned potential": 176, "constitutions ranked by DFT": 1, "forms that DFT began to relax": 2}, "its_clusters_with_outer_waters": [{"hydrogen_bonds_given_to_the_outer_waters": 0, "hydrogen_bonds_taken_from_them": 9, "ωB97M-V_charge_on_them_e": -0.65, "ωB97M-V_chemical_potential_less_that_with_no_outer_waters_kJ_per_mol": -29.5}, {"hydrogen_bonds_given_to_the_outer_waters": 0, "hydrogen_bonds_taken_from_them": 9, "ωB97M-V_charge_on_them_e": -0.65, "ωB97M-V_chemical_potential_less_that_with_no_outer_waters_kJ_per_mol": -34.2}, {"hydrogen_bonds_given_to_the_outer_waters": 0, "hydrogen_bonds_taken_from_them": 9, "ωB97M-V_charge_on_them_e": -0.63, "ωB97M-V_chemical_potential_less_that_with_no_outer_waters_kJ_per_mol": -34.3}]}, {"species": "[Ag(C₃H₂O₄)₂]³⁻", "spin": "singlet", "coordination_number": 2, "shape": "linear", "bonds_to_the_centre": [{"donor": "carboxyl O of C₃H₂O₄", "B3LYP-D4_lengths_Å": [2.13, 2.13], "ωB97M-V_bond_orders": [0.23, 0.23]}], "ωB97M-V_charges_e": {"Ag": 0.66, "C₃H₂O₄, on average": -1.83}, "ωB97M-V_levels_eV": {"highest filled": -9.152, "lowest empty": 0.85}, "ωB97M-V_dipole_D": 1.18, "ωB97M-V_SMD_solvation_energy_kJ_per_mol": -1438.7, "B3LYP-D4_zero_point_energy_kJ_per_mol": 277.0, "symmetry_number": 2, "searched": {"relaxations by the learned potential": 308, "constitutions ranked by DFT": 25, "forms that DFT began to relax": 9}, "other_forms": [{"form": "[Ag(C₃H₂O₄)₂]³⁻", "spin": "singlet", "shape": "T-shaped", "donors": {"carboxyl O of C₃H₂O₄": 3}, "free_energy_above_it_with_no_outer_waters_kJ_per_mol": {"ωB97M-V": 0.0, "PBE0-D3(BJ)": 2.7, "r²SCAN-D4": 1.7, "LC-ωPBE-D3(BJ)": 0.6}}, {"form": "[Ag(C₃H₂O₄)₂]³⁻", "spin": "singlet", "shape": "seesaw", "donors": {"carboxyl O of C₃H₂O₄": 4}, "free_energy_above_it_with_no_outer_waters_kJ_per_mol": {"ωB97M-V": 1.4, "PBE0-D3(BJ)": 7.9, "r²SCAN-D4": 5.6, "LC-ωPBE-D3(BJ)": 2.9}}], "B3LYP-D4_harmonic_wavenumbers_cm⁻¹": "5i 15 16 23 33 42 50 69 88 109 110 162 190 213 268 413 414 476 498 594 595 600 604 702 703 810 812 918 918 966 967 976 978 1172 1172 1262 1263 1356 1357 1411 1411 1434 1435 1569 1570 1583 1588 3068 3068 3126 3126", "B3LYP-D4_atoms_Å": "Ag 0.000 0.000 0.000; O -3.356 0.851 3.330; C -2.596 1.293 4.233; O -2.910 1.431 5.448; C -1.158 1.714 3.854; C -0.838 1.511 2.384; O -0.397 0.347 2.063; O -1.025 2.438 1.569; H -1.041 2.775 4.119; H -0.465 1.131 4.480; O 3.387 -1.013 -3.225; C 2.694 -0.887 -4.269; O 3.028 -1.282 -5.420; C 1.315 -0.195 -4.166; C 0.983 0.272 -2.760; O 0.391 -0.588 -2.010; O 1.302 1.421 -2.391; H 0.558 -0.909 -4.521; H 1.320 0.664 -4.853", "forms_compared_with_outer_waters": {"about": "Each is from its own search, and as DFT left it. Their free energies are by ωB97M-V and the learned potential's vibrations, and are unsure by about 10 kJ/mol. ", "forms": [{"form": "[Ag(C₃H₂O₄)₂]³⁻", "spin": "singlet", "shape": "linear", "donors": {"carboxyl O of C₃H₂O₄": 2}, "free_energy_kJ_per_mol": 0}, {"form": "[Ag(C₃H₂O₄)₂]³⁻", "spin": "singlet", "shape": "seesaw", "donors": {"carboxyl O of C₃H₂O₄": 4}, "free_energy_kJ_per_mol": 2}]}, "its_clusters_with_outer_waters": [{"hydrogen_bonds_given_to_the_outer_waters": 0, "hydrogen_bonds_taken_from_them": 13, "ωB97M-V_charge_on_them_e": -0.89, "B3LYP-D4_bonds_to_the_centre_Å": {"carboxyl O of C₃H₂O₄": [2.135, 2.135]}, "ωB97M-V_chemical_potential_less_that_with_no_outer_waters_kJ_per_mol": -27.6}], "the_first_cluster's_B3LYP-D4_atoms_Å": "Ag 0.000 0.000 0.000; O -3.579 2.223 3.118; C -2.623 2.977 3.439; O -2.751 4.207 3.722; C -1.216 2.369 3.492; C -0.742 1.915 2.112; O -0.592 0.654 1.945; O -0.523 2.763 1.221; H -0.507 3.117 3.871; H -1.235 1.510 4.174; O 4.174 -1.023 -4.344; C 3.048 -0.478 -4.528; O 2.863 0.546 -5.246; C 1.837 -1.080 -3.828; C 1.545 -0.425 -2.481; O 0.485 -0.854 -1.895; O 2.291 0.448 -2.004; H 1.993 -2.153 -3.644; H 0.940 -0.974 -4.455; O -4.784 5.723 2.778; H -4.064 5.170 3.186; H -4.939 6.446 3.403; O 4.663 1.911 -2.285; H 5.246 1.541 -2.983; H 3.863 1.344 -2.297; O 4.803 2.036 -6.405; H 4.986 1.673 -7.285; H 4.092 1.452 -6.028; O -1.145 -2.802 -2.921; H -1.815 -2.936 -2.235; H -0.553 -2.100 -2.557; O -3.082 -0.472 2.755; H -2.155 -0.357 2.472; H -3.352 0.464 2.911; O -0.965 5.414 1.788; H -0.748 4.490 1.514; H -1.511 5.260 2.583; O 0.579 2.014 -4.964; H 1.391 1.462 -5.094; H 0.325 2.290 -5.857; O -6.134 3.220 2.814; H -5.927 4.175 2.779; H -5.238 2.823 2.940; O 4.595 -2.420 -2.031; H 5.327 -3.025 -2.218; H 4.436 -1.948 -2.885; O -3.274 6.359 0.467; H -2.410 6.040 0.812; H -3.881 6.202 1.222; O 6.244 0.757 -4.348; H 5.969 1.322 -5.101; H 5.568 0.035 -4.378; O -1.111 5.512 5.505; H -1.678 5.008 4.875; H -1.404 5.223 6.382"}], "run_times": ["a search by a learned potential (OrbMol-v2, with a cheap continuum), with single points and forces by B3LYP-D4 in C-PCM water in PySCF, 3 runs (16 to 25 atoms): 181 to 666 s each on 16 vCPUs (AMD EPYC, Intel Xeon).", "relaxation of the likeliest forms by B3LYP-D4 in C-PCM water, in PySCF, 2 runs (16 to 19 atoms): 627 to 983 s each on 8 vCPUs (AMD EPYC).", "a search by a learned potential (OrbMol-v2, with a cheap continuum), with single points by B3LYP-D4 in C-PCM water in PySCF, 2 runs (3 to 9 atoms): 18 to 68 s each on 8 vCPUs (AMD EPYC).", "relaxation of the likeliest forms by B3LYP-D4 in C-PCM water, in PySCF, 2 runs (3 to 9 atoms): 17 to 71 s each on 4 vCPUs (AMD EPYC).", "vibrations by B3LYP-D4 in C-PCM water, in PySCF, 2 runs (3 to 9 atoms): 5 to 139 s each on 4 vCPUs (AMD EPYC).", "def2-TZVPD single points in PySCF, in four functionals in SMD water, and in ωB97M-V also in C-PCM and a vacuum, 12 runs (3 to 19 atoms): 11 to 1,794 s each on 4 vCPUs (AMD EPYC, Intel Xeon).", "vibrations by B3LYP-D4 in C-PCM water, in PySCF, 6 runs (13 to 19 atoms): 120 to 547 s each on 16 vCPUs (AMD EPYC, Intel Xeon).", "a search of outer waters by a learned potential (OrbMol-v2, with a cheap continuum), 8 runs (45 to 61 atoms): 752 to 1,566 s each on 32 vCPUs (AMD EPYC).", "relaxation with outer waters by B3LYP-D4 in C-PCM water, in PySCF, 7 runs (45 to 55 atoms): 764 to 3,428 s each on 16 vCPUs (AMD EPYC, Intel Xeon).", "def2-TZVPD single points in PySCF, in three functionals in SMD water, 5 runs (52 to 61 atoms): 535 to 1,203 s each on 32 vCPUs (AMD EPYC, Intel Xeon).", "vibrations with outer waters by B3LYP-D4 in C-PCM water, in PySCF, 8 runs (45 to 55 atoms): 1,426 to 2,996 s each on 32 vCPUs (AMD EPYC, Intel Xeon).", "def2-TZVPD single points in PySCF, in three functionals in SMD water, 3 runs (45 atoms): 601 to 664 s each on 16 vCPUs (AMD EPYC).", "relaxation of the likeliest forms by B3LYP-D4 in C-PCM water, in PySCF (25 atoms): 1,517 s on 16 vCPUs (Intel Xeon).", "def2-TZVPD single points in PySCF, in four functionals in SMD water, and in ωB97M-V also in C-PCM and a vacuum (22 atoms): 704 s on 8 vCPUs (AMD EPYC).", "a search for forms with more bound waters by a learned potential (OrbMol-v2, with a cheap continuum), with single points by B3LYP-D4 in C-PCM water in PySCF (25 atoms): 106 s on 8 vCPUs (Intel Xeon).", "relaxation with outer waters by B3LYP-D4 in C-PCM water, in PySCF (61 atoms): 1,950 s on 32 vCPUs (AMD EPYC)."]}